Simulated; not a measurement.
{"formula": "SrCaMnTe3", "space_group": "Cmcm", "property": "magnetic ordering temperature, exchange couplings and magnons", "method": {"name": "r²SCAN linear response, with a classical Monte Carlo", "program": "The DFT code and UppASD 6.0.2"}, "notes": ["These values belong to the calculated collinear order, which may well not be the real one, and another order would have others.", "The spins are turned slightly, with all the electrons free to relax, and the energy is mapped on E = −Σ J e·e over pairs of unit vectors, so a positive J favours parallel spins.", "The model leaves out anisotropy, which can hold a collinear order against a small gain.", "The Curie–Weiss temperature is much rougher than an ordering temperature, and can have the wrong sign where couplings compete.", "A coupling's neighbours are the number of such pairs that an atom of its first site has, on average.", "With the same couplings, quantum spins S would have mean-field and Curie–Weiss temperatures (S + 1)/S times as large as these classical ones.", "The values leave out spin–orbit coupling.", "The remaining notes are on the crystal's structure and ground state.", "Without a U, the gap in r²SCAN+rVV10 of a compound with moments on an open d shell can be several times too narrow.", "With spin–orbit coupling a gap in r²SCAN+rVV10 is usually too narrow, so it needn't be nearer the real one than the gap without.", "r²SCAN+rVV10 can choose the wrong magnetic order, or give one to a crystal that really has none."], "caution": "The crystal's structure or ground state is in some doubt; see the notes after the results.", "values": {"neel_temperature_K": null, "mean_field_temperature_K": 170, "curie_weiss_temperature_K": -221, "model_keeps_the_order": false, "magnon_bandwidth_meV": null, "mean_spins_with_what_they_induce_μB": {"Mn": 4.92}, "chief_couplings": [{"pair": "Mn–Mn", "distance_Å": 4.45, "neighbours": 2, "spins": "opposed", "J_meV": -17.1}, {"pair": "Mn–Mn", "distance_Å": 5.93, "neighbours": 2, "spins": "parallel", "J_meV": -2.2}, {"pair": "Mn–Mn", "distance_Å": 7.41, "neighbours": 4, "spins": "opposed", "J_meV": -3.6}, {"pair": "Mn–Mn", "distance_Å": 7.64, "neighbours": 4, "spins": "half opposed", "J_meV": -0.9}]}, "structure": {"cell": {"a": 4.447, "b": 14.626, "c": 11.74}, "sites": [["Sr", "4c", 0, 0.2426, 0.25], ["Ca", "4a", 0, 0, 0], ["Mn", "4c", 0, 0.528, 0.25], ["Te", "4c", 0, 0.9175, 0.25], ["Te", "8f", 0, 0.3572, 0.5706]], "relaxed_in": "r²SCAN+rVV10", "starting_structure": "a calculated one from the Open Quantum Materials Database"}, "ground_state": {"method": "r²SCAN+rVV10", "program": "dft", "energy_above_hull_meV_per_atom": 44, "magnetic_order": "antiferromagnetic"}, "notes_on_the_results": {"notes": ["In this calculation it is an insulator.", "All of one atom's couplings add up to: Mn +44.0 meV. In such a sum each counts as positive where it favours this order. The model fades them out between 7 and 14 Å, and each sum is of the faded ones, though the chief couplings are given whole. In the model, parallel spins lie 51 meV per spin above this order, with the structure held.", "Cooling periodic samples in UppASD finds nothing that counts as another order, but minimising the model's energy in our own scripts finds a coplanar state, such as a spiral, 0.03 meV per spin below this order. That gain is 0.1% of that state's energy. In that state the Mn–Mn pairs at 7.64 Å that are parallel in this order have a mean cosine of −0.02, and the Mn–Mn pairs at 7.64 Å that are opposed in this order have a mean cosine of −0.02.", "In a classical Monte Carlo (UppASD) a sample that wasn't shaped for the lower state orders at 34 K, against 170 K in mean field. Since that state isn't the collinear order that was calculated, only the mean-field figure, which is nearly the same for both, is given as a value. In one direction the order has next to no stiffness, so the Monte Carlo's figure depends much on the shape of the sample that was simulated, and isn't given as a value.", "The response is on a k-mesh of 24 points, with a smearing of 0.05 eV.", "For Cr, Mn, Fe and Ni, r²SCAN's couplings are usually too strong (judging by Alaei et al., arXiv:2504.15764). Classical spins order too low, which partly hides that in the temperature.", "The remaining notes are on the crystal's structure and ground state.", "The ground state's band edges weren't searched for again with spin–orbit coupling, so its gap with that may be too wide."]}, "run_times": {"this_property": ["r²SCAN single point (24 atoms, 20 k-points, spin-polarised, light settings): 15 s on 16 vCPUs (AMD EPYC).", "r²SCAN single point with exchange couplings (24 atoms, 24 k-points, spin-polarised): 3.1 min on 16 vCPUs (Intel Xeon).", "UppASD, classical Heisenberg Monte Carlo temperature scan with the model's ground state and spin waves (4 spins and 100 couplings per cell, supercells of some thousands of spins): 3.1 min on 2 vCPUs (AMD EPYC).", "Together these used 60 vCPU-minutes."]}}